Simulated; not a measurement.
{"formula": "MnIr2Al8", "space_group": "Immm", "property": "plasma frequency and Fermi velocity", "method": {"name": "r²SCAN", "program": "The DFT code and BoltzTraP2 26.3.1", "known_error": "In our tests on 28 metals, its plasma frequencies missed the measured ones by 13% in the median and were mostly too high, most of all in the magnets Fe and FeSn, at 1.7 and 2.6 times the measured."}, "notes": ["BoltzTraP2 interpolated the bands from 1385 irreducible k-points. The sums over the Fermi surface are at 300 K, without spin–orbit coupling. The plasma frequency is Drude's, unscreened. All electrons are taken to have one mean free path λ, which isn't calculated. Correlations that make electrons heavier are left out.", "These are the figures of the magnetic order that is given, and can change much with that order.", "The remaining notes are on the crystal's structure and ground state.", "r²SCAN can give a metal moments that are too large, or that the real one lacks, and can choose the wrong order."], "structure": {"cell": {"a": 3.983, "b": 7.363, "c": 11.132}, "sites": [["Mn", "2a", 0, 0, 0], ["Ir", "4i", 0, 0, 0.3026], ["Al", "4h", 0, 0.1881, 0.5], ["Al", "4j", 0.5, 0, 0.148], ["Al", "8l", 0, 0.2768, 0.1585]], "relaxed_in": "r²SCAN", "starting_structure": "a calculated one from the Alexandria database"}, "values": {"plasma_frequency_eV": 2.74, "rms_fermi_velocity_1e5_m_per_s": 5.64, "resistivity_times_mean_free_path_1e-16_ohm_m2": 40.0, "lowest_plasma_frequency_eV": 1.5, "highest_plasma_frequency_eV": 4.11, "resistivity_times_mean_free_path_along_best_axis_1e-16_ohm_m2": 19.2, "resistivity_times_mean_free_path_along_worst_axis_1e-16_ohm_m2": 109}, "ground_state": {"method": "r²SCAN", "program": "dft", "energy_above_hull_meV_per_atom": 29, "magnetic_order": "antiferromagnetic"}, "notes_on_the_results": {"notes": ["The plasma frequency is 4.11 eV along a, 1.82 along c and 1.50 along b, with a root mean square of 2.74. On their own k-mesh, these sums have 0.13 states per eV and atom at the Fermi level.", "The resistivity times λ is 19.2 × 10⁻¹⁶ Ω m² along a, 72.7 along c and 109 along b, with a harmonic mean of 40.0."]}, "run_times": {"this_property": ["r²SCAN single point with band energies, 9 runs (22 atoms, 320 k-points, spin-polarised): from 31 s (bands at 69 k-points) to 74 s (bands at 514 k-points) on 16 vCPUs (AMD EPYC), summing to 7.2 min.", "BoltzTraP2, band interpolation and Boltzmann transport, 4 runs (22 atoms, 12 bands): from 5 s (69 irreducible k-points) to 15 s (1,385 irreducible k-points) on 4 vCPUs (AMD EPYC), summing to 31 s.", "Together these used 2.0 vCPU-hours."]}}